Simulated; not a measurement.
{"formula": "TlMnFe2Cl8", "space_group": "P1", "property": "magnetic ground state among collinear orders", "method": {"name": "r²SCAN+U+rVV10 (U = 1.7 eV on Mn and 2.5 eV on Fe)", "program": "dft", "known_error": "On oxides and halides with a U in our tests, it told rightly whether a magnet has a net moment or is an antiferromagnet in 158 of 184, missed measured ordered moments by 0.3 μB on average, and gave an order to 10 of 11 that really have none. Its competing phases and elements may have used any of our builds. Put on one zero, their energies agreed within 0.13 meV per atom in nine of ten, but about one magnetic run in fifty ended in another state."}, "notes": ["The moments are spins alone, and a site's is that within a sphere whose radius is about 0.4 of its atom's shortest bond.", "A label such as Fe2 counts that element's sites, in the structure's order.", "The values with spin–orbit coupling rest on a further run, with no atom moved and the spins started along c. All the others leave it out.", "In our tests on five chlorides and bromides, the gap in r²SCAN with a U was up to 1.5 eV too narrow.", "With a U, an order of the d orbitals can distort a crystal far more than it really does."], "caution": "Some of these results are doubtful; see the notes after them.", "structure": {"cell": {"a": 6.14, "b": 6.144, "c": 9.034, "alpha": 82.67, "beta": 83.17, "gamma": 70.56}, "sites": [["Tl", "1a", 0, 0, 0], ["Mn", "1a", 0.0007, 0.9652, 0.4764], ["Fe", "1a", 0.3689, 0.3352, 0.2689], ["Fe", "1a", 0.5983, 0.5602, 0.7008], ["Cl", "1a", 0.2132, 0.6867, 0.6964], ["Cl", "1a", 0.238, 0.2056, 0.5011], ["Cl", "1a", 0.2646, 0.7423, 0.2797], ["Cl", "1a", 0.3324, 0.2648, 0.0356], ["Cl", "1a", 0.6959, 0.6328, 0.9085], ["Cl", "1a", 0.7155, 0.1765, 0.691], ["Cl", "1a", 0.7447, 0.7135, 0.4927], ["Cl", "1a", 0.7762, 0.2437, 0.2828]], "relaxed_in": "r²SCAN+U+rVV10 (U = 1.7 eV on Mn and 2.5 eV on Fe)", "starting_structure": "a calculated one from the Alexandria database"}, "values": {"magnetic_order": "ferrimagnetic", "kind_of_order_is_decided_in_this_method": false, "net_moment_μB_per_formula_unit": 4.0, "magnetisation_T": 0.15, "site_moments_μB": {"Mn": -4.39, "Fe2": 3.86, "Fe1": 3.46, "Cl7": 0.12, "Cl5": 0.17, "Cl4": 0.05, "Cl1": 0.11, "Cl6": 0.11}, "with_spin_orbit": {"sizes_of_spin_moments_μB": {"Mn": 4.39, "Fe": {"from": 3.46, "to": 3.86}, "Cl": {"from": 0.01, "to": 0.17}}, "net_spin_moment_μB_per_formula_unit": 4.0}, "without_it_on_the_same_k_points": {"sizes_of_spin_moments_μB": {"Mn": 4.39, "Fe": {"from": 3.46, "to": 3.86}, "Cl": {"from": 0.01, "to": 0.17}}, "net_spin_moment_μB_per_formula_unit": 4.0}, "list_of_orders": [{"order": "the ground state's order (spins opposed in all of the Fe1–Mn pairs at 3.87 Å, all of the Fe2–Mn pairs at 4.29 Å, all of the Fe1–Mn pairs at 4.31 Å and none of the Fe1–Fe2 pairs at 5.31 Å)", "energy_meV_per_magnetic_atom": -52}, {"order": "spins opposed in all of the Fe1–Mn pairs at 3.87 Å, all of the Fe2–Mn pairs at 4.29 Å, all of the Fe1–Mn pairs at 4.31 Å and all of the Fe1–Fe2 pairs at 5.31 Å", "energy_meV_per_magnetic_atom": -52}, {"order": "spins opposed in all of the Fe1–Mn pairs at 3.87 Å, 2/3 of the Fe2–Mn pairs at 4.29 Å, none of the Fe1–Mn pairs at 4.31 Å and none of the Fe1–Fe2 pairs at 5.31 Å", "energy_meV_per_magnetic_atom": -38}, {"order": "parallel spins", "energy_meV_per_magnetic_atom": 0}]}, "ground_state": {"method": "r²SCAN+U+rVV10", "program": "dft", "energy_above_hull_meV_per_atom": 59}, "notes_on_the_results": {"notes": ["By their coarse meshes of k-points, the list's energies can be several meV off.", "The crystal's relaxation began in space group C2/m with 12 atoms in the primitive cell, and didn't keep that symmetry.", "The magnetic order is undecided, since the lowest states are too close to rank with confidence. One of them has opposed spins and no net moment, and the values are for another. Spins are opposed in all of the Fe1–Mn pairs at 3.89 Å and in all of the Fe2–Mn pairs at 4.25 Å.", "This is the lowest state found from 32 collinear starts. The list's distances and energies, per Mn or Fe atom, are from rougher runs with fewer k-points, on the structure relaxed from parallel spins. With the two compared states relaxed and with the full k-points, this state lies 56 meV per Mn or Fe atom below parallel spins. The list leaves out further states, from −38 up.", "The electrons with a U may settle in several states, and this is the lowest that a search found in this cell. The orbitals with a U have less symmetry than the starting structure, and the atoms were free to follow."]}}